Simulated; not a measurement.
{"formula": "SrY3", "space_group": "P-6m2", "property": "orbital make-up of the electronic states", "method": {"name": "r²SCAN, with Löwdin's projections of the states", "program": "our DFT code", "known_error": "In our tests on 61 crystals, our DFT code and VASP agreed within 0.05 eV on a centre and 1 point on a share nine times in ten, but another choice of orbitals often changes a share by 10 to 60% of itself, and typically moves a centre by 0.1 eV, or by 0.3 for an early metal's d and 0.7 for a metal's p."}, "notes": ["Our DFT code projects the states on free atoms' orbitals, made orthogonal by Löwdin's method, and our own script averages over energy, so counts and shares are approximate.", "A shell's centre is the mean energy of the middle 80% of its filled states, over all its element's atoms, and its marks are the means around their 10% and 90% points. Its count includes its share of the bonds, so a formally empty shell has one too.", "Energies are from the Fermi level, and states are counted down to −17 eV. A shell may have gaps between its marks, so its centre is a mean and needn't be a level. Weight in a distant band can pull a mark far out, and the centre too.", "Densities of states are of both spins, and are converged to about 5%, except beside narrow peaks and in dips. Those at the Fermi level are averaged over about 0.1 eV, so beside a steep edge they take in its tail.", "The rest of the states lies in shells that aren't named, such as most elements' outer s, or in no orbital, as between the atoms. Most metals' empty p shells aren't projected on, so their neighbours' counts and shares take in part of that weight.", "The empty d shell of Sr is projected on for the shares, and not for the counts.", "The d shells of Sr and Y are wide enough to take in part of the neighbours' states, so their weight in the filled states and at the Fermi level can be too high.", "The remaining notes are on the crystal's structure and ground state.", "r²SCAN can give a metal moments that are too large, or that the real one lacks, and can choose the wrong order."], "structure": {"cell": {"a": 3.751, "c": 12.255}, "sites": [["Sr", "1a", 0, 0, 0], ["Y", "1b", 0, 0, 0.5], ["Y", "2h", "1/3", "2/3", 0.2698]], "relaxed_in": "r²SCAN", "starting_structure": "a calculated one from the Alexandria database"}, "values": {"filled_shells": {"Y 4d": {"electrons_per_atom": 2.0, "centre_eV": -0.86, "lower_mark_eV": -1.9, "upper_mark_eV": -0.2}}, "states_at_the_fermi_level_per_eV_per_atom": 0.82, "mean_states_per_eV_per_atom_in_ranges_from_the_fermi_level": {"−1.5 to 0 eV": 1.17, "−0.3 to 0 eV": 0.95, "0 to 0.3 eV": 0.79, "0 to 1.5 eV": 1.42}, "shares_at_the_fermi_level_percent": {"Y 4d": 71, "Sr 4d": 15, "the rest": 14}, "states_at_the_fermi_level_per_eV_per_atom_of_its_element": {"Sr 4d": 0.48, "Y 4d": 0.78}}, "ground_state": {"method": "r²SCAN", "program": "our DFT code", "energy_above_hull_meV_per_atom": 101, "magnetic_order": "ferrimagnetic"}, "notes_on_the_results": {"notes": ["Within 1.5 eV of the Fermi level the density of states, per eV and atom and averaged over about 0.1 eV, is highest (2.11) at +1.30 eV. Within 1.5 eV of the Fermi level it is lowest (0.76) at +0.10 eV."]}, "run_times": {"this_property": ["Our DFT code, r²SCAN single point with density of states, 2 runs (4 atoms, 1,800 k-points, 7,350-point k-mesh for the density of states, spin-polarised): 3.1 to 3.6 min each on 16 vCPUs (Intel Xeon).", "Of these, the runs added for the analysis of the shells (methods run: r²SCAN) used 49 vCPU-minutes.", "Of these, the runs added for the analysis of the Fermi level (methods run: r²SCAN) used 58 vCPU-minutes.", "A calculation may also rest on runs that weren't added for it."]}}